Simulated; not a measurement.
{"formula": "VRh3In2", "space_group": "P4/mmm", "property": "magnetic moments under pressure", "method": {"name": "r²SCAN, from cells of slightly less and more volume with the shape and atoms relaxed, at 0 K", "program": "dft", "known_error": "In our tests of r²SCAN on three strongly magnetic metals, the net moment's fall with pressure was within 12% of the measured one in two of them, but three times too small in YFe₂, and in 29 crystals whose d ln m/d ln V was 1 or more, another meta-GGA found no magnetic order in half, and typically differed by a factor of two in the rest."}, "notes": ["The remaining notes are on the crystal's structure and ground state.", "r²SCAN can give a metal moments that are too large, or that the real one lacks, and can choose the wrong order."], "caution": "The crystal's structure or ground state is in some doubt; see the notes after the results.", "structure": {"cell": {"a": 2.995, "c": 10.408}, "sites": [["V", "1a", 0, 0, 0], ["Rh", "1d", 0.5, 0.5, 0.5], ["Rh", "2h", 0.5, 0.5, 0.1466], ["In", "2g", 0, 0, 0.3273]], "relaxed_in": "r²SCAN", "starting_structure": "a guess, made by putting other elements into a known structure and scaling its cell"}, "values": {"log_moment_slope_with_log_volume": 1.64, "hydrostatic_bulk_modulus_GPa": 183}, "ground_state": {"method": "r²SCAN", "program": "dft", "energy_above_hull_meV_per_atom": 35, "magnetic_order": "antiferromagnetic"}, "notes_on_the_results": {"notes": ["With 2% less and more volume (steps of 0.02 in ln V), and the shape and atoms relaxed, in the same magnetic order, the pressure changes by +3.86 and −3.48 GPa, which is a bulk modulus of 183 GPa. Each 1% of volume changes a by 0.35% and c by 0.29%.", "The integral of the spin density's size, which is 0.25 μB per atom, changes by −3.29% when squeezed and by +3.26% when stretched, so d ln m/d ln V is 1.64.", "The remaining notes are on the crystal's structure and ground state.", "The crystal's relaxation moved far from the starting structure.", "In its magnetic order, a distortion strains the crystal by up to 0.2% and shifts atoms by up to 0.10 Å, which is averaged out in the structure that is given."]}, "run_times": {"this_property": ["r²SCAN relaxation in a fixed cell, 8 runs (24 atoms, 264 k-points, spin-polarised): from 2.2 min (2 steps) to 6.4 min (4 steps) on 16 vCPUs (Intel Xeon), summing to 29 min."]}}